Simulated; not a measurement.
{"formula": "Zr2FePdBi2", "space_group": "I-42d", "property": "band gap under pressure", "method": {"name": "r²SCAN, from cells of slightly less and more volume with the shape and atoms relaxed, at 0 K", "program": "dft", "known_error": "In our tests of r²SCAN on nine mostly stiff crystals without moments, the gap's dE/d ln V was on average 1.0 eV from the measured one and its dE/dP 7 meV per GPa, though a soft crystal's error per GPa can be many times that."}, "notes": ["The slopes leave out spin–orbit coupling, which can change them.", "The remaining notes are on the crystal's structure and ground state.", "r²SCAN puts the magnetic metals Cr, Fe and Co too low in energy beside many of their compounds, so one that has been made can seem unstable, most of all where that element is among its competing phases."], "caution": "Some of these results are doubtful; see the notes after them.", "values": {"gap_slope_with_pressure_meV_per_GPa": 5.5, "gap_slope_with_log_volume_eV": -0.68, "least_direct_gap_slope_with_log_volume_eV": -1.29, "hydrostatic_bulk_modulus_GPa": 124}, "structure": {"cell": {"a": 6.357, "c": 12.594}, "sites": [["Zr", "8d", 0.2371, 0.25, 0.125], ["Fe", "4a", 0, 0, 0], ["Pd", "4b", 0, 0, 0.5], ["Bi", "8d", 0.7626, 0.25, 0.125]], "relaxed_in": "r²SCAN", "starting_structure": "a calculated one from the Open Quantum Materials Database"}, "ground_state": {"method": "r²SCAN", "program": "dft", "energy_above_hull_meV_per_atom": 54, "band_gap_eV": 0.78, "band_gap_with_spin_orbit_eV": 0.76, "magnetic_order": "none"}, "notes_on_the_results": {"notes": ["With 2% less and more volume (steps of 0.02 in ln V), and the shape and atoms relaxed, the pressure changes by +2.59 and −2.36 GPa, which is a bulk modulus of 124 GPa. Each 1% of volume changes a by 0.34% and c by 0.33%.", "The r²SCAN gap changes by +13 meV when squeezed and by −14 meV when stretched, so dE/d ln V is −0.68 eV and dE/dP is 5.5 meV per GPa.", "The least direct gap changes by +26 meV when squeezed and by −26 meV when stretched, so its dE/d ln V is −1.29 eV and its dE/dP is 10.4 meV per GPa.", "A slope of under 1 eV in the volume is within the method's error, so even its sign is unsure.", "The remaining notes are on the crystal's structure and ground state.", "Spin–orbit coupling narrows the gap in r²SCAN little, if at all. In our tests on such compounds of Pb, Bi or Po, that gap was typically 20 to 30% narrower than HSE06's, which may itself be too wide."]}, "run_times": {"this_property": ["r²SCAN relaxation in a fixed cell, 5 runs (12 atoms, 147 k-points): from 12 s (1 step) to 28 s (4 steps) on 16 vCPUs (AMD EPYC), summing to 1.8 min.", "r²SCAN single point with band energies, 3 runs (12 atoms, 5×5×5 k-mesh, bands at 34 k-points): 29 to 35 s each on 4 vCPUs (AMD EPYC), summing to 98 s.", "Together these used 35 vCPU-minutes."]}}